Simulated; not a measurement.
{"formula": "Sr2FeRuO6", "space_group": "C2/m", "property": "phonon spectrum", "method": {"name": "harmonic phonons by finite displacements in r²SCAN+U", "program": "The DFT code for the forces and phonopy 4.13 for the dynamical matrices, with our own scripts for the force constants, their interpolation and the sums", "known_error": "In our tests of r²SCAN on magnetic insulators, mostly with a U, the highest optical frequency at Γ, without any longitudinal shift, was typically 1% from the measured one and at worst 35% (17 crystals), and the entropy, which lacks the spins' part, up to 22% too low (4). Those tests had phonopy's usual interpolation, and not this one, which hasn't been tested against measurement. It's least sure for the softest sound waves, which it can make too stiff or too soft, and so for the displacements, above all in layers, chains or molecules."}, "notes": ["The force constants are from frozen waves at 8 distinct wavevectors, on a superlattice that is at least 11 Å across.", "Its magnetic state has less symmetry than its space group, as has any distortion that comes with it, which can split modes, and where it makes two kinds of one named point, the softer is listed.", "The LO–TO splitting is from Born charges and ε∞ found by perturbation theory with PBEsol+U, on the crystal as relaxed in PBEsol+U, with a U of 3.5 eV on Fe and 3.5 eV on Ru, so the longitudinal modes and the highest frequency are less sure than the rest.", "The sums over the modes are given whether or not the crystal survives to each temperature, and leave out anharmonicity, thermal expansion and the spins' part.", "An instability between the calculated wavevectors could be missed, as could a weak one to a uniform strain.", "The Debye temperature is that of a Debye spectrum with the same mean frequency, and can lie far from the usual one, which rests on the sound waves.", "Wavevectors q are in the reciprocal axes of the conventional cell.", "The remaining notes are on the crystal's structure and ground state.", "r²SCAN+U can choose the wrong magnetic order, or give one to a crystal that really has none."], "caution": "Some of these results are doubtful; see the notes after them.", "structure": {"cell": {"a": 9.604, "b": 5.537, "c": 5.577, "beta": 125.46}, "sites": [["Sr", "4i", 0.2498, 0, 0.7485], ["Fe", "2a", 0, 0, 0], ["Ru", "2d", 0, 0.5, 0.5], ["O", "4i", 0.2532, 0, 0.2094], ["O", "8j", 0.0226, 0.2526, 0.2765]], "relaxed_in": "r²SCAN+U (U = 2.5 eV on Fe)", "starting_structure": "a calculated one from the Alexandria database"}, "values": {"has_imaginary_modes": null, "highest_frequency_cm-1": 769, "optical_frequencies_at_gamma_cm-1": [44, 53, 134, 138, 141, 144, 149, 160, 167, 228, 231, 234, 261, 272, 300, 349, 354, 358, 392, 402, 410, 530, 533, 559, 569, 575, 769], "frequencies_at_zone_boundary_cm-1": {"q = (1, 0, 0)": [12, 94, 113, 116, 124, 134, 140, 145, 164, 169, 238, 243, 249, 252, 272, 282, 296, 310, 313, 335, 379, 396, 424, 434, 541, 552, 563, 571, 697, 740], "q = (1/2, 1/2, 1/2)": [66, 99, 109, 113, 116, 122, 141, 143, 169, 177, 237, 242, 249, 262, 272, 277, 287, 315, 322, 324, 382, 388, 425, 434, 543, 556, 560, 569, 697, 738], "q = (1, 0, 1/2)": [84, 91, 104, 111, 117, 119, 153, 157, 178, 185, 210, 219, 230, 253, 260, 267, 305, 319, 349, 359, 364, 370, 436, 439, 503, 511, 582, 588, 745, 758], "q = (0, 0, 1/2)": [85, 87, 98, 111, 116, 120, 158, 163, 177, 182, 207, 221, 231, 253, 256, 272, 298, 325, 344, 361, 366, 369, 436, 439, 505, 510, 580, 591, 744, 758], "q = (1/2, 1/2, 0)": [86, 92, 107, 109, 119, 121, 156, 167, 179, 181, 215, 222, 247, 252, 257, 264, 300, 311, 349, 364, 371, 376, 427, 431, 506, 510, 583, 591, 742, 758]}, "dispersion_cm-1": {"(ζ, 0, 0)": {"ζ = 0": [0, 0, 0, 44, 53, 134, 139, 143, 144, 157, 160, 167, 228, 232, 260, 271, 300, 327, 349, 358, 390, 402, 405, 410, 530, 534, 561, 575, 701, 769], "ζ = 1/2*": [24, 76, 94, 120, 121, 124, 139, 146, 154, 158, 180, 223, 245, 246, 265, 268, 289, 308, 337, 347, 390, 405, 418, 419, 534, 542, 559, 573, 707, 763], "ζ = 1": [12, 94, 113, 116, 124, 134, 140, 145, 164, 169, 238, 243, 249, 252, 272, 282, 296, 310, 313, 335, 379, 396, 424, 434, 541, 552, 563, 571, 697, 740]}, "(0, ζ, 0)": {"ζ = 0": [0, 0, 0, 44, 54, 134, 140, 143, 146, 156, 160, 167, 231, 234, 259, 271, 300, 325, 354, 358, 388, 397, 402, 410, 530, 534, 568, 575, 693, 769], "ζ = 1/2*": [87, 91, 105, 122, 125, 131, 143, 168, 175, 186, 191, 218, 243, 260, 264, 277, 291, 314, 331, 359, 373, 386, 422, 427, 505, 540, 565, 590, 719, 754], "ζ = 1": [12, 94, 113, 116, 124, 134, 140, 145, 164, 169, 238, 243, 249, 252, 272, 282, 296, 310, 313, 335, 379, 396, 424, 434, 541, 552, 563, 571, 697, 740]}, "(0, 0, ζ)": {"ζ = 0": [0, 0, 0, 44, 53, 134, 138, 142, 144, 151, 162, 168, 228, 231, 260, 272, 300, 327, 349, 355, 392, 402, 410, 415, 531, 534, 560, 571, 704, 769], "ζ = 1/4*": [54, 63, 100, 110, 122, 125, 132, 138, 149, 152, 163, 198, 240, 248, 254, 289, 309, 315, 335, 346, 386, 395, 424, 427, 517, 521, 571, 582, 719, 768], "ζ = 1/2": [85, 87, 98, 111, 116, 120, 158, 163, 177, 182, 207, 221, 231, 253, 256, 272, 298, 325, 344, 361, 366, 369, 436, 439, 505, 510, 580, 591, 744, 758]}}, "density_of_states": {"bin_width_cm-1": 40, "percent_of_modes": [0, 2, 14, 10, 9, 6, 11, 7, 7, 7, 7, 0, 2, 4, 7, 0, 0, 2, 4, 1]}, "mean_frequency_cm-1": 311, "mean_frequency_by_element_cm-1": {"Sr": 128, "Fe": 243, "Ru": 269, "O": 390}, "debye_temperature_of_the_mean_frequency_K": 596, "widest_gap_cm-1": 101, "branch_groups": [{"branches": 24, "range_cm-1": [0, 442], "kinetic_energy_percent": {"O": 51, "Sr": 25, "Fe": 12, "Ru": 11}}, {"branches": 4, "range_cm-1": [503, 592], "kinetic_energy_percent": {"O": 94}}, {"branches": 2, "range_cm-1": [693, 769], "kinetic_energy_percent": {"O": 96}}], "zero_point_energy_meV_per_atom": 57.8, "vibrational_free_energy_meV_per_atom": {"50 K": 58, "100 K": 56, "200 K": 45, "298 K": 26, "600 K": -70, "1000 K": -254}, "vibrational_entropy_J_per_K_mol_atoms": {"50 K": 1.4, "100 K": 5.7, "200 K": 14.8, "298 K": 22.2, "600 K": 37.7, "1000 K": 50.0}, "isochoric_heat_capacity_J_per_K_mol_atoms": {"50 K": 3.5, "100 K": 9.4, "200 K": 16.8, "298 K": 20.2, "600 K": 23.5, "1000 K": 24.4}, "isochoric_specific_heat_at_298_K_J_per_g_K": 0.472, "mean_on_site_force_constant_N_per_m": {"Sr": 99, "Fe": 217, "Ru": 548, "O": 174}, "rms_displacement_along_one_axis_at_298_K_Å": null, "rms_displacement_along_one_axis_at_0_K_Å": null, "rms_displacement_by_axis_at_298_K_Å": null}, "ground_state": {"method": "r²SCAN+U", "program": "dft", "energy_above_hull_meV_per_atom": 0, "magnetic_order": "antiferromagnetic"}, "notes_on_the_results": {"notes": ["For the interpolation, each force constant, apart from the dipoles' part, which is summed by Ewald's method, is shared among its pair's periodic images, with weights that fall as the seventh power of their distance, and the shares are then adjusted to meet Born and Huang's conditions of rotational invariance and zero stress. That leaves the modes at the superlattice's own wavevectors as they were calculated.", "The mode of 12 cm⁻¹ at the zone-boundary point q = (1, 0, 0) is within the calculation's noise of zero, and so might be imaginary.", "The optical frequencies at Γ are without the shift of the longitudinal modes, which takes none above the highest.", "The zone's boundary is listed only where a wave doubles the cell. The softest mode there has 65% of its kinetic energy on O and 35% on Sr. O moves furthest.", "A mode at Γ or on the zone's boundary is too soft, beside the calculation's noise, to be sure of its frequency or that it's real, so the displacements are unsettled and may be far off, and the sums at 50 to 200 K are less sure than the rest.", "The forces are those of its calculated antiferromagnetic order at 0 K.", "The dispersion's lines are in the reciprocal axes of the conventional cell, and run from Γ up to the wave that doubles the primitive cell. A point with * is interpolated, which is least sure for the lowest branches, and can make a real mode imaginary, or an imaginary one real. At ζ = 0 the longitudinal modes have their shift for that direction. The moments make some equivalent directions unlike. Each line is only one of those, and its indices don't say which.", "The remaining notes are on the crystal's structure and ground state.", "In its magnetic order, a distortion strains the crystal by up to 0.2% and shifts atoms by up to 0.06 Å, which is averaged out in the structure that is given.", "The crystal has moments on Ru, which has no U, and in our tests on such compounds the gap in r²SCAN+U was typically a third of HSE06's.", "The ground state leaves out spin–orbit coupling, which is strong on Ru, and can change or remove the moments, and with them the order and any gap."]}, "run_times": {"this_property": ["r²SCAN+U single point, 280 runs (spin-polarised): from 14 s (20 atoms, 108 k-points) to 1.8 min (40 atoms, 54 k-points) on 16 vCPUs (AMD EPYC), summing to 4.2 h.", "PBEsol+U single point (20 atoms, 32 k-points, spin-polarised): 33 s on 4 vCPUs (AMD EPYC).", "PBEsol+U relaxation, 2 runs (20 atoms, spin-polarised): 33 s (32 k-points, 11 steps) and 36 s (168 k-points, 2 steps) on 16 vCPUs (AMD EPYC).", "PBEsol+U single point with band energies, 2 runs (20 atoms, 168 k-points, spin-polarised): 39 s (bands at 29 k-points) and 71 s (bands at 132 k-points) on 16 vCPUs (AMD EPYC).", "PBEsol+U DFPT permittivity and Born charges with their ground state (20 atoms, 108 k-points, further k-points of its own for the field's response, spin-polarised): 5.3 min on 16 vCPUs (AMD EPYC).", "phonopy, phonon spectrum and thermal properties from given force constants (10 atoms): 8 s on 4 vCPUs (AMD EPYC).", "phonopy, phonon spectrum and thermal properties from given force constants (10 atoms): 23 s on 1 vCPU (Intel Xeon).", "phonopy, phonon density of states from given force constants (10 atoms): 9 s on 1 vCPU (Intel Xeon).", "phonopy, phonon dispersion from given force constants (10 atoms): 1 s on 1 vCPU (Intel Xeon).", "Together these used 69 vCPU-hours."]}}